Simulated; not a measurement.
{"title": "The resistivity that dilute N adds to Zr3Al", "method": "Plane-wave PAW DFT in our DFT code, at 570 eV with a Fermi–Dirac smearing of 0.1 eV. In a small cell of 64 sites, r²SCAN relaxed each defect from one or more shaken starts with no symmetry, and the lowest end was searched for lower electronic and magnetic states in each functional but LAK, which is run without spin, and only where r²SCAN finds no moment. A moment that gains under 0.01 eV is dropped. That form, and up to two within 0.2 eV of it, were then relaxed with their symmetry held in a large cell of 216 sites at the crystal's own lattice, which chose between them. The resistivity is that of a lone defect in the infinite metal, to all orders in the large cell's self-consistent potential (on 3×3×3 k-points), and is averaged over its equivalent sites and orientations. One at.% is one defect for each 100 of the crystal's atoms. PBEsol, RPBE and LAK take the same structure, scaled to their own volume of the crystal. It's the cold, dilute limit, with no phonons, clusters or Kondo effect, and with no spin–orbit coupling unless that is named.", "our tests": "In our r²SCAN tests on about ten symmetric defects in six good metals, a denser mesh or a smearing of 0.04 eV changed the resistivity by at most 2%, and a cell of half the size by at most 4% (or 5% for one very weak scatterer). On 28 impurities' places, about twice as many fresh starts of the same kinds found nothing lower by more than about 0.01 eV, but other kinds of start often did. The functionals' spread is no bound on the error. Every guest between the sites also had a separate search, which began with it in a host atom's place. That found a lower form for about one in twelve, all in compounds, and their records give that form or tell of it. About half of all the guests between the sites also had a wider search in VASP, which led to a form lower than ours for about 4% of them, so some of the rest probably have one too. Where H, B, C, N, O, F, P, S, Cl or Ar stands for a host atom, it was also searched from farther off that site. That found a lower form or pair at about one site in five, as their records say. Other guests had that search only in a few roomy hosts. About 600 of the searched sites also had a wider search in VASP, which led to a still lower form or pair at about 4% of them, so some of the rest probably have one too.", "lab check": "This method passed its lab check on elemental metals. The main method differed from the measured residual resistivities of 67 solutes and vacancies, in 12 elemental metals, by 30% on average, where our limit for passing is 35%. The 6 vacancies were off by a factor of 1.6 on average (5 too high), and the 12 solutes in cobalt by a factor of 1.6 on average (11 too low). The worst was a magnetic solute, too low by a factor of 4.9 in r²SCAN, but within a quarter in three other functionals. The main method differed from 6 less certain values, among them Ru's only two, by a factor of 2.3 on average. We found no measurement for Rh, Ir or a compound.", "host": {"formula": "Zr3Al", "structure": "L12", "space group": "Pm-3m (221)", "a, b and c in r²SCAN, Å": [4.379, 4.379, 4.379]}, "defects": [{"defect": "N between the sites", "the added resistivity in the dilute limit, in µΩ·cm per at.%, as a mean over directions": {"r²SCAN": 33.2, "PBEsol": 33.8, "RPBE": 35.5, "LAK": 29.8}, "the methods' range, as % of their mean": 17, "that resistivity from the small cell, in r²SCAN": {"relaxed": 33.8}, "the relaxed defect, in r²SCAN": {"nearest atoms' distances from it, Å (and those of their sites in the perfect crystal)": ["6 Zr at 2.23 (2.19)"], "largest move of a host atom, Å": 0.04, "swelling of the crystal at a fixed number of sites, Å³, from the stress": 7.6}, "search": {"starts": 7, "of which ended in this form": 2, "next lowest ends, in r²SCAN": [{"eV higher, in the small cell": 1.12, "nearest atoms": {"Al": 2, "Zr": 4}, "shortest distance, Å": 2.13}, {"eV higher, in the small cell": 2.33, "nearest atoms": {"Al": 1, "Zr": 1}, "shortest distance, Å": 1.87}, {"eV higher, in the small cell": 2.53, "nearest atoms": {"Al": 1, "Zr": 3}, "shortest distance, Å": 1.9}]}}, {"defect": "N beside a vacancy on the Zr site", "the added resistivity in the dilute limit, in µΩ·cm per at.%, as a mean over directions": {"r²SCAN": 50.8, "PBEsol": 48.8, "RPBE": 50.8, "LAK": 52.7}, "the methods' range, as % of their mean": 8, "that resistivity from the small cell, in r²SCAN": {"relaxed": 49.0, "with the host's atoms left on their sites": 42.7}, "the relaxed defect, in r²SCAN": {"nearest atoms' distances from it, Å (and those of their sites in the perfect crystal)": ["4 Zr at 2.17 (2.19)", "1 Zr at 2.28 (2.23)"], "largest move of a host atom, Å": 0.12, "distance from the site's middle, Å": 2.14, "swelling of the crystal at a fixed number of sites, Å³, from the stress": -1.8}, "search": {"starts": 6, "of which ended in this form": 3, "next lowest ends, in r²SCAN": [{"eV higher, in the small cell": 1.53, "nearest atoms": {"Al": 2, "Zr": 3}, "shortest distance, Å": 2.09}, {"eV higher, in the small cell": 2.76, "nearest atoms": {"Al": 2, "Zr": 4}, "shortest distance, Å": 1.91}]}}, {"defect": "N beside a vacancy on the Al site", "the added resistivity in the dilute limit, in µΩ·cm per at.%, as a mean over directions": {"r²SCAN": 19.3, "PBEsol": 15.5, "RPBE": 18.2, "LAK": 22.9}, "the methods' range, as % of their mean": 39, "that resistivity from the small cell, in r²SCAN": {"relaxed": 20.2, "with the host's atoms left on their sites": 13.2}, "the relaxed defect, in r²SCAN": {"nearest atoms' distances from it, Å (and those of their sites in the perfect crystal)": ["1 Al at 2.02 (2.02)", "4 Zr at 2.19 (2.20)"], "largest move of a host atom, Å": 0.09, "distance from the site's middle, Å": 2.36, "swelling of the crystal at a fixed number of sites, Å³, from the stress": 2.9, "Bader charge, e": -2.07, "host atoms' median Bader charges, e": {"Zr": 0.42, "Al": -1.25}}, "search": {"starts": 6, "of which ended in this form": 2, "next lowest ends, in r²SCAN": [{"eV higher, in the small cell": 1.21, "nearest atoms": {"Zr": 6}, "shortest distance, Å": 2.15}, {"eV higher, in the small cell": 1.34, "nearest atoms": {"Zr": 3}, "shortest distance, Å": 2.03}, {"eV higher, in the small cell": 1.42, "nearest atoms": {"Zr": 5}, "shortest distance, Å": 2.08}]}, "doubts": ["Some of these results are doubtful; see the notes after them."], "notes_on_the_results": {"doubts": ["In r²SCAN it lies 0.4 eV above two separate defects, N between the sites and a vacancy on the Al site, so it's probably only metastable against parting into those."]}}], "where it sits": {"about": "Each place's energy over the lowest one's, in eV, with any host atom that it replaces returned to the crystal. Vibrations are left out, and this doesn't say how much dissolves. The energies depend on the host's chemical potentials, and are given at the two outer bounds, where one of its own point defects costs nothing. A compound that forms a second phase first can stop an eV or more short of either. A functional is left out if those defects lack it, or if in it they would form by themselves. A place that is lowest at both bounds is lowest at any composition, and otherwise these don't settle it.", "at the bound that is rich in Zr": {"between the sites": {"r²SCAN": 0.0, "PBEsol": 0.0, "RPBE": 0.0}, "beside a vacancy on the Zr site": {"r²SCAN": 2.39, "PBEsol": 2.44, "RPBE": 2.15}, "beside a vacancy on the Al site": {"r²SCAN": 2.15, "PBEsol": 1.92, "RPBE": 1.89}}, "at the bound that is rich in Al": {"between the sites": {"r²SCAN": 0.0, "PBEsol": 0.0, "RPBE": 0.0}, "beside a vacancy on the Zr site": {"r²SCAN": 1.96, "PBEsol": 2.0, "RPBE": 1.76}, "beside a vacancy on the Al site": {"r²SCAN": 3.44, "PBEsol": 3.22, "RPBE": 3.07}}, "halfway between those": {"between the sites": {"r²SCAN": 0.0, "PBEsol": 0.0, "RPBE": 0.0}, "beside a vacancy on the Zr site": {"r²SCAN": 2.18, "PBEsol": 2.22, "RPBE": 1.95}, "beside a vacancy on the Al site": {"r²SCAN": 2.8, "PBEsol": 2.57, "RPBE": 2.48}}}, "series": ["The resistivity of N between the sites in conductors for wiring", "The resistivity of foreign atoms between the sites of Zr3Al", "The resistivity of N in place of an atom in conductors for wiring", "The resistivity of foreign atoms on the Zr site of Zr3Al", "The resistivity of foreign atoms on the Al site of Zr3Al"], "structures, in r²SCAN": {"crystal": {"primitive vectors, Å": [[4.3786, 0.0, 0.0], [0.0, 4.3786, 0.0], [0.0, 0.0, 4.3786]], "atoms, Å": ["Zr 0 2.1893 2.1893", "Zr 2.1893 2.1893 0", "Zr 2.1893 0 2.1893", "Al 0 0 0"], "supercell, in primitive vectors": [[3, 0, 3], [0, 3, 3], [-3, 0, 3]]}, "N between the sites": {"place in the crystal, Å": [2.189, 2.189, 2.189], "nearest atoms, from there": ["N 0 0 0", "Zr 2.231 0 0", "Zr -2.231 0 0", "Zr 0 0 -2.231", "Zr 0 -2.231 0", "Zr 0 0 2.231", "Zr 0 2.231 0", "Al 2.193 -2.193 -2.193", "Al 2.193 2.193 -2.193", "Al 2.193 2.193 2.193", "Al -2.193 -2.193 -2.193", "Al -2.193 -2.193 2.193", "Al -2.193 2.193 2.193", "Al -2.193 2.193 -2.193", "Al 2.193 -2.193 2.193"]}, "N beside a vacancy on the Zr site": {"place in the crystal, Å": [0.0, 2.189, 2.189], "nearest atoms, from there": ["N 2.144 0 0", "Zr 2.075 0 -2.165", "Zr 2.075 -2.165 0", "Zr 2.075 0 2.165", "Zr 2.075 2.165 0", "Zr -2.126 0 2.156", "Zr -2.126 0 -2.156", "Zr -2.126 -2.156 0", "Zr -2.126 2.156 0", "Al -0.001 -2.234 -2.234", "Al -0.001 -2.234 2.234", "Al -0.001 2.234 2.234", "Al -0.001 2.234 -2.234", "Zr -4.353 0 0", "Zr 4.427 0 0", "Zr -0.027 0 4.441", "Zr -0.027 0 -4.441", "Zr -0.027 4.441 0", "Zr -0.027 -4.441 0", "Al -4.335 -2.178 2.178", "Al -4.335 -2.178 -2.178", "Al -4.335 2.178 -2.178", "Al -4.335 2.178 2.178", "Al 4.34 -2.176 -2.176", "Al 4.34 2.176 -2.176", "Al 4.34 2.176 2.176", "Al 4.34 -2.176 2.176"]}, "N beside a vacancy on the Al site": {"place in the crystal, Å": [0.0, 0.0, 0.0], "nearest atoms, from there": ["N 0 -2.359 0", "Zr -2.181 -2.189 0", "Zr 0 -2.189 -2.181", "Zr 0 -2.189 2.181", "Zr 2.181 -2.189 0", "Zr 0 2.216 2.22", "Zr 2.22 2.216 0", "Zr 0 2.216 -2.22", "Zr -2.22 2.216 0", "Zr 2.253 0.013 2.253", "Zr 2.253 0.013 -2.253", "Zr -2.253 0.013 -2.253", "Zr -2.253 0.013 2.253", "Al 0 4.338 0", "Al 4.344 -0.002 0", "Al 0 -0.002 4.344", "Al 0 -0.002 -4.344", "Al -4.344 -0.002 0", "Al 0 -4.376 0", "Zr -2.186 4.377 -2.186", "Zr 2.186 4.377 -2.186", "Zr 2.186 4.377 2.186", "Zr -2.186 4.377 2.186"]}}, "run_times": ["r²SCAN relaxation of the perfect crystal in our DFT code (4 atoms): 7 s on 8 vCPUs (AMD EPYC).", "r²SCAN relaxations from several starts, without symmetry, in our DFT code, 3 runs (64 to 65 atoms): 1,514 to 2,761 s each on 16 vCPUs (AMD EPYC, AMD EPYC 9755, Intel Xeon 6975P-C).", "r²SCAN search for lower electronic states in our DFT code, 3 runs (64 to 65 atoms): 486 to 1,071 s each on 16 vCPUs (AMD EPYC, Intel Xeon).", "PBEsol stresses of the perfect crystal, for its volume, in our DFT code (4 atoms): 21 s on 8 vCPUs (AMD EPYC).", "PBEsol search for lower electronic states in our DFT code, 3 runs (64 to 65 atoms): 154 to 323 s each on 16 vCPUs (AMD EPYC, AMD EPYC 9755).", "RPBE stresses of the perfect crystal, for its volume, in our DFT code (4 atoms): 21 s on 8 vCPUs (AMD EPYC).", "RPBE search for lower electronic states in our DFT code, 3 runs (64 to 65 atoms): 171 to 279 s each on 16 vCPUs (AMD EPYC, Intel Xeon).", "r²SCAN relaxation in our DFT code, 3 runs (216 to 217 atoms): 141 to 362 s each on 16 vCPUs (AMD EPYC 9755, Intel Xeon 6975P-C).", "r²SCAN residual resistivity in our DFT code, 6 runs (64 to 217 atoms): 62 to 1,005 s each on 16 vCPUs (AMD EPYC, AMD EPYC 9755, Intel Xeon, Intel Xeon 6975P-C, Intel Xeon Platinum 8259CL).", "PBEsol residual resistivity in our DFT code (217 atoms): 293 s on 16 vCPUs (AMD EPYC).", "RPBE residual resistivity in our DFT code (217 atoms): 400 s on 16 vCPUs (Intel Xeon).", "LAK stresses of the perfect crystal, for its volume, in our DFT code (4 atoms): 19 s on 8 vCPUs (AMD EPYC).", "LAK residual resistivity in our DFT code, 2 runs (216 to 217 atoms): 359 to 431 s each on 16 vCPUs (AMD EPYC).", "r²SCAN single point on the perfect supercell in our DFT code, 2 runs (64 to 216 atoms): 20 to 64 s each on 16 vCPUs (AMD EPYC, Intel Xeon 6975P-C).", "PBEsol single point on the perfect supercell in our DFT code (216 atoms): 50 s on 16 vCPUs (Intel Xeon 6975P-C).", "RPBE single point on the perfect supercell in our DFT code (216 atoms): 40 s on 16 vCPUs (AMD EPYC).", "r²SCAN stresses of the perfect crystal, for its volume, in our DFT code (4 atoms): 13 s on 8 vCPUs (AMD EPYC).", "r²SCAN residual resistivity in our DFT code, in which at least one calculation stopped for want of memory, 2 runs: 331 to 492 s each on 16 vCPUs (AMD EPYC).", "r²SCAN residual resistivity in our DFT code, 2 runs (216 atoms): 28 to 35 s each on one H100.", "PBEsol residual resistivity in our DFT code, in which at least one calculation stopped for want of memory, 2 runs: 492 to 660 s each on 16 vCPUs (Intel Xeon, Intel Xeon 6975P-C).", "PBEsol residual resistivity in our DFT code, 2 runs (216 atoms): 23 to 24 s each on one H100.", "RPBE residual resistivity in our DFT code, in which at least one calculation stopped for want of memory, 2 runs: 250 to 264 s each on 16 vCPUs (AMD EPYC, Intel Xeon).", "RPBE residual resistivity in our DFT code, 2 runs (216 atoms): 27 s each on one H100.", "LAK residual resistivity in our DFT code, in which at least one calculation stopped for want of memory: 805 s on 16 vCPUs (Intel Xeon).", "LAK residual resistivity in our DFT code (216 atoms): 32 s on one H100."]}